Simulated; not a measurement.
{"formula": "Rb2CuI3", "space_group": "C2/c", "property": "Bader charges", "method": {"name": "r²SCAN+rVV10, with Bader's analysis of the density", "program": "our DFT code", "known_error": "In our tests on over 100 crystals, our DFT code's and VASP's mean charges of an element differed by 0.01 e in the median, and by about 0.3 e at most, in perchlorates, where our DFT code's match a calculation with all the electrons."}, "notes": ["A Bader charge is not an oxidation state: in a salt it's usually smaller, and in an alloy it also counts how the atoms share the space.", "Our own script averages the atoms' charges, and gives any maximum of the density on a bond between two like atoms of a non-metal or metalloid to those atoms.", "The values leave out spin–orbit coupling.", "The remaining notes are on the crystal's structure and ground state.", "r²SCAN binds monovalent Cu in halides too weakly against divalent Cu and the metal, by 0.3 to 0.5 eV for each Cu atom in our tests against measurement. So it makes the real CuCl, CuBr and CuI unstable, and halides with less Cu too stable.", "r²SCAN+rVV10 puts Cu's and Ag's filled d levels too high, so such a compound's gap is typically 1 to 2 eV too narrow, and can close."], "caution": "The crystal's structure or ground state is in some doubt; see the notes after the results.", "values": {"mean_charges_e": {"Rb": 0.83, "Cu": 0.32, "I": -0.66}, "mean_basin_volumes_Å3": {"Rb": 29.9, "Cu": 18.3, "I": 52.6}}, "structure": {"cell": {"a": 11.997, "b": 8.869, "c": 9.567, "beta": 111.87}, "sites": [["Rb", "8f", 0.1557, 0.2042, 0.155], ["Cu", "4e", 0, 0.5914, 0.25], ["I", "4e", 0, 0.8766, 0.25], ["I", "8f", 0.153, 0.4419, 0.4581]], "relaxed_in": "r²SCAN+rVV10", "starting_structure": "a calculated one from the Alexandria database"}, "ground_state": {"method": "r²SCAN+rVV10", "program": "our DFT code", "energy_above_hull_meV_per_atom": 24, "magnetic_order": "none"}, "notes_on_the_results": {"notes": ["The remaining notes are on the crystal's structure and ground state.", "Another structure of this formula, one built by analogy with a form of Rb₂AgI₃, in space group Pnma, lies 10 meV per atom below the crystal."]}, "run_times": {"this_property": ["Our DFT code, r²SCAN+rVV10 single point with Bader charges (12 atoms, 96 k-points): 22 s on 16 vCPUs (Intel Xeon)."]}}